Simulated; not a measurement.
{"formula": "EuAuSb", "space_group": "P6_3/mmc", "property": "sound speeds, the Debye temperature, and rough estimates of the thermal conductivity", "method": {"name": "Christoffel's equation for sound, starting from the crystal as relaxed in revPBE+D3", "program": "dft", "run_in": "revPBE+D3", "by_quantity": ["Debye temperature, longitudinal speed of sound, transverse speed of sound: revPBE+D3, from the elastic constants"], "in_general": "The elastic constants, from strained cells in the ground state's own method, give the speeds and the Debye temperature. Cahill's model gives the conductivity of a glass, and Slack's formula a rough one for the crystal, with no scattering calculated and the anharmonicity guessed from Poisson's ratio. In our test on 51 measured crystals, with r²SCAN's elastic constants, Slack's was typically off by a factor of 2.6, either way. The ground state's own program gives the stresses. Our own scripts fit the elastic constants to them, and apply the published formulas."}, "values": {"longitudinal_sound_speed_of_a_polycrystal_in_km/s": 3.14, "shear_sound_speed_of_a_polycrystal_in_km/s": 1.78, "Debye_mean_of_the_sound_speeds_in_km/s": 1.95, "highest_sound_speed_in_any_direction_in_km/s": 3.69, "lowest_sound_speed_in_any_direction_in_km/s": 1.53, "acoustic_impedance_of_a_polycrystal_in_MRayl": 33.0, "Debye_temperature_from_the_elastic_constants_in_K": 199, "least_lattice_thermal_conductivity_at_300_K_by_Cahill's_model_in_W/(m_K)": 0.42, "lattice_thermal_conductivity_at_300_K_by_Slack's_formula_in_W/(m_K)": null}, "structure": {"cell": {"a": 4.698, "c": 7.795}, "sites": [["Eu", "2a", 0, 0, 0], ["Au", "2c", "1/3", "2/3", 0.25], ["Sb", "2d", "1/3", "2/3", 0.75]], "relaxed_in": "revPBE+D3", "starting_structure": "a measured one from the Crystallography Open Database"}, "notes_on_the_results": {"notes": ["Sound, from the elastic constants by the DFT code's revPBE+D3: in a polycrystal 3.14 km/s lengthwise and 1.78 in shear, from a bulk modulus of 59.6 GPa, a shear modulus of 33.1 GPa and a density of 10.49 g/cm³. Its acoustic impedance is 33.0 MRayl.", "The three waves' speeds in km/s are 3.69, 1.86 and 1.82 along a; 2.28, 1.82 and 1.82 along c. Over all directions they range from 1.53 to 3.69.", "Debye temperature: 199 K, from a mean speed of 1.95 km/s, which is over the single crystal's directions and weights the slowest waves most.", "Cahill's model gives 0.42 W/(m K) at 300 K for the conductivity that its lattice would have as a glass, which is roughly the least that it could have.", "In revPBE+D3 it is a metal, whose electrons carry and scatter heat, so Slack's estimate is left out."]}, "run_times": {"this_calculation": ["revPBE+D3 relaxation in a fixed cell for the elastic constants, 5 runs (6 atoms, 2,025 k-points, spin-polarised): from 12 s (1 step) to 3.5 min (6 steps) on 16 vCPUs, summing to 8.0 min."]}}